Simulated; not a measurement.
{"formula": "KRa2ReO6", "space_group": "P2_1/c", "property": "electric field gradients and quadrupole couplings", "method": {"name": "r²SCAN", "program": "dft", "known_error": "In our tests on 74 crystals, 83 quadrupole couplings of various elements lay typically 10% from the measured ones, and within 25% four times in five, though small ones can be far off."}, "notes": ["The gradients are for atoms at rest. Vzz is the tensor's principal value of largest size. A coupling is the size of eQVzz/h, for the isotope's tabulated quadrupole moment Q (Stone, IAEA, INDC(NDS)-0833, 2021). A site's number counts its element's sites in the structure's order. The gradients are calculated with harder PAW data than usual, which can change the gradients at elements other than Re by about a tenth.", "Spin–orbit coupling is left out, which can move the gradients at and beside Re. In our tests it moved some heavy elements' by next to nothing, and Bi's in Bi₂Se₃ by over half.", "The remaining notes are on the crystal's structure and ground state.", "Nearly all the compounds of Ra from which the hull is built are copies of like elements' compounds, so a missing competing phase is likelier than usual.", "The gap in r²SCAN is typically 20 to 30% too narrow, by our tests."], "caution": "Some of these results are doubtful; see the notes after them.", "structure": {"cell": {"a": 6.25, "b": 6.146, "c": 10.816, "beta": 126.23}, "sites": [["K", "2a", 0, 0, 0], ["Ra", "4e", 0.2462, 0.0199, 0.7508], ["Re", "2d", 0.5, 0, 0.5], ["O", "4e", 0.2367, 0.1941, 0.4648], ["O", "4e", 0.2751, 0.7358, 0.9606], ["O", "4e", 0.3584, 0.0128, 0.2911]], "relaxed_in": "r²SCAN", "starting_structure": "a guess, made by putting other elements into another crystal's structure, with its cell estimated from like compounds, by learned potentials and a fit to DFT's volumes"}, "values": {"sites": {"K": {"Vzz_1e21_V_per_m2": -0.84, "asymmetry": 0.8, "isotope": "39K", "quadrupole_coupling_size_MHz": 1.23, "highest_NQR_line_MHz": 0.675}, "Ra": {"Vzz_1e21_V_per_m2": -12.7, "asymmetry": 0.36}, "Re": {"Vzz_1e21_V_per_m2": 1.7, "asymmetry": 0.76, "Vzz_axis": "at 19° to its shortest bond (to O)", "isotope": "187Re", "quadrupole_coupling_size_MHz": 79.9, "highest_NQR_line_MHz": 22.0}, "O1": {"Vzz_1e21_V_per_m2": -0.53, "asymmetry": 0.9, "isotope": "17O", "quadrupole_coupling_size_MHz": 0.328, "highest_NQR_line_MHz": 0.088}, "O2": {"Vzz_1e21_V_per_m2": -0.8, "asymmetry": 0.92, "isotope": "17O", "quadrupole_coupling_size_MHz": 0.496, "highest_NQR_line_MHz": 0.133}, "O3": {"Vzz_1e21_V_per_m2": -0.77, "asymmetry": 0.76, "isotope": "17O", "quadrupole_coupling_size_MHz": 0.476, "highest_NQR_line_MHz": 0.131}}}, "ground_state": {"method": "r²SCAN", "program": "dft", "energy_above_hull_meV_per_atom": 0, "magnetic_order": "none"}, "notes_on_the_results": {"notes": ["By Löwdin's projections, Re's d orbitals hold 4.48 electrons, and dxy + dx²−y² − (dxz + dyz)/2 − dz² is 0.00, with z along the axis of Vzz. These counts move charge from anions to cations, so they compare only between sites with like neighbours, and to about 0.03 electron. A positive imbalance makes Vzz more positive, but uneven p orbitals, which aren't counted, often outweigh it.", "Where the asymmetry is near 1, Vzz's sign and axis say little."]}, "run_times": {"this_property": ["r²SCAN single point with electric field gradients (20 atoms, 108 k-points, 800 eV cutoff): 39 s on 16 vCPUs (Intel Xeon).", "r²SCAN single point (20 atoms, 108 k-points): 13 s on 16 vCPUs (AMD EPYC).", "Together these used 14 vCPU-minutes."]}}